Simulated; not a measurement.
{"material": "amorphous Hf₅₂Si₃₂Sr₁₆ oxide", "family": "amorphous high-κ oxides", "design": {"base": "Hf", "second": "Si", "second_percent": 32, "third": "Sr", "third_percent": 16, "fourth": null, "fourth_percent": 0, "nitrogen": 0}, "nominal_atomic_percent": {"Hf": 18.31, "O": 64.79, "Si": 11.27, "Sr": 5.63}, "method": "One cell of this glass, which learned potentials quenched from the melt and DFT then relaxed. One cell's values scatter about the glass's. Springs kept the hot anions from pairing. So fast a quench leaves more disorder than a real glass has, and the composition may really crystallise or unmix. VASP then calculated the cells in r²SCAN+rVV10 at one k-point, without spin. A cell counts as relaxed if no force is over 0.15 eV/Å. A learned potential proposes how the ions follow a strain or a field, and directions in which it slides are pinned. That can leave one cell's modulus a fifth too high. The moduli are Voigt's averages, an upper bound. Neighbours are counted within 1.32 times the cation's usual distance to its three nearest anions, and their means are over the cations. The mean bond length averages each kind of bond's median. The formation energy is from the elements' crystals and molecules, whose runs had their own cutoff and k-meshes, with no correction. The electrons' responses are plain r²SCAN's. The spectrum is of independent electrons on a finer mesh, with the empty bands raised by HSE06's shift. Tauc's line is fitted where α is 30,000 to 200,000 per cm, and no gap is given where it ends well below the cells' lowest transitions. The index is at 633 nm, from ε∞ in a finite field, with that spectrum's dispersion.", "check_against_measurements": {"summary": "Against measurements on dense films and bulk glasses of oxides and oxynitrides, this method's mean error, and its root-mean-square error in a change, were: density 1% low and 5% (45 cases); Young's modulus 18% low and 21% (29 cases); index 1% high and 3% (34 cases); dielectric constant κ 3% low and 37% (76 cases); Tauc gap 13% low and 23% (31 cases, and 1 with no value). Over amorphous materials of all sorts, they were 1% high and 2% for 50 bond lengths, and 1% high and 13% for 53 coordination numbers. No formation energy or thermal conductivity was compared.", "properties": {"density": {"bar": "met", "least_change_taken_as_resolved": "12%"}, "Young's modulus": {"bar": "missed, with an error in a change of 21% (23% among films), against a bar of 11% and 64% for predicting no change", "least_change_taken_as_resolved": "26%"}, "refractive index": {"bar": "missed, with an error in a change of 4.1% among films, against a bar of 3.5% and 19% for predicting no change", "least_change_taken_as_resolved": "7%"}, "dielectric constant κ": {"bar": "missed, with an error in a change of 37% (45% among films), against a bar of 15% and 90% for predicting no change", "least_change_taken_as_resolved": "57%"}, "Tauc gap": {"bar": "missed, with an error in a change of 23%, against a bar of 9% and 39% for predicting no change", "least_change_taken_as_resolved": "26%"}, "mean bond length": {"bar": "missed, with an error in a change of 2.7% among films, against a bar of 2% and 22% for predicting no change", "least_change_taken_as_resolved": "4%"}, "mean coordination number": {"bar": "missed, with an error in a change of 13% (15% among films), against a bar of 10% and 69% for predicting no change", "least_change_taken_as_resolved": "17%"}}}, "atoms_in_the_cell": {"Hf": 18, "O": 63, "Si": 11, "Sr": 5}, "density_g_per_cm3": 6.091, "youngs_modulus_gpa": 100.65, "mean_coordination": 5.529, "mean_bond_length_angstrom": 2.063, "formation_energy_ev_per_atom": -3.45, "static_dielectric_constant": 10.089, "refractive_index": 1.806, "tauc_gap_ev": 5.74, "bulk_modulus_gpa": 79.145, "shear_modulus_gpa": 39.071, "electronic_dielectric_constant": 3.187, "hse06_gap_between_levels_at_gamma_ev": 5.548, "failures": [], "structure_from_the_learned_potential": {"cubic_cell_side_angstrom": 11.096, "positions_angstrom": {"Hf": [[8.974, 0.599, 10.346], [0.002, 2.109, 5.42], [9.123, 0.651, 2.738], [5.843, 0.306, 0.403], [2.107, 0.169, 10.633], [0.278, 4.897, 7.038], [4.461, 9.865, 8.862], [0.892, 2.997, 9.596], [9.855, 7.924, 6.668], [1.842, 8.193, 7.85], [7.672, 9.38, 8.542], [7.204, 2.957, 4.492], [8.363, 0.625, 6.386], [7.59, 8.972, 4.7], [7.778, 8.846, 0.782], [7.086, 3.371, 0.673], [9.984, 7.82, 2.719], [0.701, 0.219, 7.878]], "O": [[3.323, 3.722, 2.221], [7.075, 5.27, 7.675], [0.614, 6.999, 6.719], [8.959, 2.335, 5.389], [7.222, 1.661, 10.638], [8.83, 7.775, 8.418], [8.048, 10.983, 4.358], [1.556, 5.487, 3.468], [10.048, 5.969, 3.311], [9.251, 7.519, 0.846], [5.253, 3.128, 3.922], [7.648, 7.281, 5.874], [2.329, 6.748, 9.095], [6.556, 1.732, 6.089], [10.268, 10.045, 2.081], [9.448, 5.796, 6.661], [4.62, 5.383, 8.705], [6.408, 7.543, 0.193], [3.566, 8.779, 6.974], [4.109, 0.172, 10.51], [2.008, 1.354, 8.917], [1.501, 1.88, 0.187], [7.92, 8.499, 2.805], [4.128, 8.508, 10.306], [3.951, 2.162, 6.294], [0.769, 8.13, 1.916], [2.518, 4.215, 9.773], [8.314, 9.652, 6.581], [0.501, 9.985, 10.855], [0.107, 9.303, 7.615], [5.617, 3.034, 8.124], [5.115, 0.361, 7.805], [8.838, 4.245, 0.894], [9.733, 8.458, 4.698], [1.956, 2.592, 4.79], [10.789, 1.098, 3.687], [1.739, 0.527, 6.183], [1.994, 10.508, 1.663], [8.819, 9.7, 10.261], [5.861, 8.606, 7.754], [3.444, 0.485, 4.14], [7.859, 2.353, 2.705], [3.993, 7.411, 1.627], [10.573, 1.227, 9.352], [10.975, 4.204, 5.105], [6.773, 4.426, 10.065], [10.847, 4.714, 8.878], [0.163, 4.064, 0.162], [7.821, 10.927, 1.22], [9.803, 1.797, 0.949], [10.313, 0.545, 6.53], [5.861, 4.45, 1.757], [2.295, 9.986, 8.821], [2.36, 4.957, 7.208], [5.336, 2.012, 1.434], [8.165, 0.338, 8.398], [10.876, 3.588, 2.642], [5.436, 9.604, 1.377], [7.435, 4.777, 5.096], [0.46, 2.831, 7.321], [6.307, 10.068, 9.952], [4.687, 6.632, 5.914], [5.582, 9.01, 5.105]], "Si": [[4.842, 3.328, 2.353], [10.211, 3.406, 1.163], [7.84, 5.737, 6.311], [0.097, 4.888, 3.629], [5.001, 8.1, 6.376], [0.613, 9.657, 1.338], [5.992, 4.524, 8.646], [5.276, 1.794, 7.142], [4.925, 8.156, 0.568], [2.991, 5.298, 8.676], [2.886, 1.351, 5.349]], "Sr": [[2.305, 5.698, 1.093], [3.462, 4.756, 4.94], [1.839, 1.772, 2.515], [9.052, 5.881, 10.046], [3.668, 9.34, 3.265]]}}, "structure_relaxed_by_dft": {"cubic_cell_side_angstrom": 11.064, "positions_angstrom": {"Hf": [[8.962, 0.59, 10.317], [0.0, 2.102, 5.398], [9.094, 0.642, 2.727], [5.838, 0.311, 0.4], [2.111, 0.158, 10.589], [0.278, 4.894, 7.018], [4.447, 9.822, 8.837], [0.9, 2.99, 9.559], [9.826, 7.912, 6.637], [1.82, 8.169, 7.829], [7.653, 9.364, 8.517], [7.177, 2.951, 4.468], [8.336, 0.635, 6.37], [7.566, 8.956, 4.678], [7.734, 8.812, 0.771], [7.073, 3.358, 0.701], [9.938, 7.788, 2.698], [0.703, 0.225, 7.851]], "O": [[3.287, 3.711, 2.209], [7.059, 5.25, 7.651], [0.622, 6.982, 6.678], [8.934, 2.335, 5.349], [7.213, 1.657, 10.621], [8.809, 7.759, 8.39], [8.012, 10.968, 4.346], [1.546, 5.502, 3.467], [9.989, 5.936, 3.299], [9.208, 7.483, 0.831], [5.222, 3.114, 3.916], [7.626, 7.272, 5.859], [2.311, 6.737, 9.084], [6.541, 1.752, 6.08], [10.234, 10.009, 2.067], [9.423, 5.779, 6.638], [4.621, 5.402, 8.704], [6.375, 7.49, 0.181], [3.553, 8.739, 6.958], [4.107, 0.168, 10.476], [2.021, 1.352, 8.879], [1.501, 1.87, 0.177], [7.895, 8.488, 2.787], [4.1, 8.483, 10.284], [3.933, 2.151, 6.292], [0.755, 8.084, 1.893], [2.529, 4.203, 9.756], [8.28, 9.636, 6.558], [0.483, 9.951, 10.806], [0.094, 9.28, 7.584], [5.585, 3.034, 8.124], [5.129, 0.35, 7.793], [8.826, 4.24, 0.899], [9.698, 8.445, 4.672], [1.954, 2.592, 4.764], [10.767, 1.076, 3.673], [1.725, 0.526, 6.147], [1.99, 10.459, 1.649], [8.798, 9.666, 10.232], [5.849, 8.57, 7.738], [3.448, 0.481, 4.122], [7.831, 2.35, 2.674], [3.971, 7.378, 1.644], [10.555, 1.24, 9.322], [10.947, 4.194, 5.097], [6.766, 4.414, 10.053], [10.814, 4.703, 8.86], [0.184, 4.054, 0.166], [7.802, 10.892, 1.217], [9.789, 1.788, 0.95], [10.276, 0.557, 6.522], [5.833, 4.445, 1.758], [2.284, 9.959, 8.793], [2.364, 4.949, 7.194], [5.306, 2.002, 1.436], [8.149, 0.35, 8.385], [10.858, 3.571, 2.644], [5.438, 9.557, 1.369], [7.412, 4.77, 5.065], [0.466, 2.826, 7.301], [6.296, 10.027, 9.932], [4.696, 6.591, 5.912], [5.562, 8.984, 5.097]], "Si": [[4.809, 3.32, 2.346], [10.195, 3.397, 1.163], [7.815, 5.725, 6.286], [0.093, 4.881, 3.623], [4.994, 8.066, 6.366], [0.607, 9.614, 1.321], [5.98, 4.522, 8.64], [5.264, 1.794, 7.137], [4.901, 8.114, 0.575], [2.993, 5.292, 8.661], [2.882, 1.35, 5.326]], "Sr": [[2.281, 5.674, 1.071], [3.444, 4.743, 4.915], [1.83, 1.753, 2.495], [9.005, 5.869, 10.006], [3.66, 9.304, 3.264]]}}, "run_times": ["melt and quench on the learned potential PET-MAD-S 1.6 (with VASP's single points, to correct its pressure), 6 runs (97 to 99 atoms): 8,129 to 9,048 s each on 4 vCPUs (AMD EPYC).", "r²SCAN+rVV10 relaxation in VASP, 6 runs (97 to 99 atoms): 225 to 563 s each on 16 vCPUs (AMD EPYC, Intel Xeon).", "r²SCAN response to a field in VASP, 4 runs (97 to 99 atoms): 673 to 2,164 s each on 16 vCPUs (AMD EPYC, Intel Xeon).", "r²SCAN+rVV10 force constants in VASP, 4 runs (97 to 99 atoms): 729 to 1,320 s each on 16 vCPUs (AMD EPYC).", "r²SCAN+rVV10 elastic constants in VASP, 6 runs (97 to 99 atoms): 710 to 2,365 s each on 16 vCPUs (AMD EPYC, Intel Xeon).", "HSE06 levels in VASP, 4 runs (97 to 99 atoms): 121 to 251 s each on 16 vCPUs (AMD EPYC, Intel Xeon).", "r²SCAN optical spectrum in VASP, 4 runs (97 to 99 atoms): 687 to 1,044 s each on 16 vCPUs (AMD EPYC)."]}